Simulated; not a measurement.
{"material": "ScGe on InAlAs₂(001)", "family": "metallic compounds on III–V and II–VI semiconductors", "design": {"semiconductor": "InAlAs2", "face": "(001)", "contact": "ScGe"}, "name": "ScGe on InAlAs₂(001)", "semiconductor": "InAlAs2", "semiconductor_face": "(001)", "contact": "ScGe", "contact_structure": "CrB type", "contact_space_group": "Cmcm", "spin": "none, so any magnetic order is left out", "terminating_element": null, "segregated_element": null, "method": "Periodic cells of alternating semiconductor and contact, each with two interfaces and its own orientation of the contact, which takes the strain. The learned potential PET-MAD chose each cell's endings and arrangement. Our DFT code then relaxed all but the semiconductor's middle in r²SCAN (PAW, 480 eV). A barrier joins r²SCAN's Fermi level to the bulk's HSE06 band edges through the electrostatic potential in that middle, with spin–orbit coupling in the valence edge. It and the interface energy are means of the cell's two interfaces. The interface energy is against the bulk semiconductor and the strained contact, whose strain energy is the learned potential's, at the chemical potentials given, which are in the middle of any range that is left free, and against the pure element for any added atoms. That with no reservoir has each cell at the potentials that favour it least, of those that the two crystals allow with the difference between the two mixed elements held as given. A relaxation has settled once its forces are under 0.12 eV/Å and the next step promises under 0.03 eV, or once they are under 0.35 eV/Å and two steps have gained under 0.03 eV.", "check_against_measurements": {"summary": "This method failed its comparison with measurements on such contacts. Against 47 published barriers of cleanly laid contacts on III–V crystals, nearly all pure metals and two on an antimony-covered face, it was 0.30 eV off (root mean square), and 0.19 eV too low on average. The difference between two contacts on one crystal was 0.22 eV off, which is worse than the 0.17 eV of predicting none, though the difference between two semiconductors under one metal did beat that. These compounds, the ordered alloys and interface energies are unchecked. So these values are this method's, and aren't known to be a real contact's.", "properties": {}}, "notes": ["arsenic's chemical potential is against its layers as r²SCAN relaxed them, which lie much further apart than in grey arsenic", "every interface is clean and at 0 K; the search lets the outer 3 to 4 Å of each crystal mix, which for a reactive metal can take up most or all of the contact, as that may be only 11 Å thick", "the search is short and can miss the lowest arrangement, and the barriers have no image lowering or band bending", "the k-mesh is shifted to leave out the zone's centre, so states at a band's very edge aren't sampled; a negative barrier means that the Fermi level lies in the band, and its size is rough", "VASP supplied the band edges' small steps from the k-mesh to the true extrema, and the spin–orbit shift", "the two mixed elements' chemical potentials differ as the energies of formation of InAs and AlAs do, or as nearly as the contact allows", "InAlAs₂ is an ordered crystal, which stands for the alloy with equal parts"], "caution": "Some of these results are doubtful; see the notes after them.", "electron_barrier_eV": 0.27, "hole_barrier_eV": 1.09, "hse06_band_gap_eV": 1.36, "interface_energy_J_per_m2": 0.05, "interface_energy_with_no_reservoir_J_per_m2": 1.08, "values_are": "means over the cells", "cells_without_a_result": 0, "barrier_standard_error_eV": 0.14, "barrier_standard_error_is": "from the difference between a cell's two interfaces", "chemical_potentials_against_the_elements_eV": {"In": -0.37, "Al": -0.85, "As": -0.37, "Sc": -0.91, "Ge": -0.91}, "cells": [{"contact_face": "(021)", "contact_strains_percent": [3.5, -1.0], "area_angstrom2": 103.6, "formula": "Al24As55Ge32In24Sc43", "electron_barrier_eV": 0.31, "hole_barrier_eV": 1.05, "interface_energy_J_per_m2": -0.04, "rough_electron_barriers_at_the_semiconductors_upper_and_lower_faces_from_the_field_in_its_middle_eV": [0.04, 0.58], "k_mesh": [4, 2, 1], "largest_force_eV_per_angstrom": 0.064, "relaxation_settled": true, "thickest_mixed_layer_angstrom": 1.6, "contact_atoms": 75, "contact_atoms_over_3.6_angstrom_from_the_semiconductors": 49, "structure_from_the_learned_potential": {"lattice_angstrom": [[8.311, 0.0, 0.0], [0.0, 12.467, 0.0], [-2.136, -2.298, 39.522]], "species": ["Sc", "Sc", "Sc", "Sc", "Sc", "Sc", "Sc", "Sc", "Ge", "Ge", "Ge", "Ge", "Ge", "Ge", "Ge", "Ge", "Sc", "Sc", "Sc", "Sc", "Sc", "Sc", "Sc", "Sc", "As", "As", "As", "As", "As", "As", "As", "In", "Sc", "In", "In", "In", "In", "In", "As", "As", "As", "As", "As", "As", "Al", "Al", "Al", "Al", "Al", "Al", "As", "As", "As", "As", "As", "As", "In", "In", "In", "In", "In", "In", "As", "As", "As", "As", "As", "As", "Al", "Al", "Al", "Al", "Al", "Al", "As", "As", "As", "As", "As", "As", "In", "In", "In", "In", "In", "In", "As", "As", "As", "As", "As", "As", "Al", "Al", "Al", "Al", "Al", "Al", "As", "As", "As", "As", "As", "As", "In", "In", "In", "In", "In", "In", "As", "As", "As", "As", "As", "As", "Al", "Al", "Al", "Al", "Al", "Al", "Sc", "Sc", "As", "As", "As", "As", "As", "As", "Sc", "Sc", "Sc", "Sc", "Sc", "Sc", "Sc", "Sc", "Ge", "Ge", "Ge", "Ge", "Ge", "Ge", "Ge", "Ge", "Sc", "Sc", "Sc", "Sc", "Sc", "Sc", "Sc", "Sc", "Ge", "Ge", "Ge", "Ge", "Ge", "Ge", "Ge", "Ge", "Sc", "Sc", "Sc", "Sc", "Sc", "Sc", "Sc", "Sc", "Ge", "Ge", "Ge", "Ge", "Ge", "Ge", "Ge", "Ge"], "cartesian_positions_angstrom": [[6.278, 8.458, -16.881], [2.125, 8.471, -16.886], [4.243, 2.255, -16.84], [0.004, 2.256, -16.831], [2.122, 5.196, -16.781], [6.28, 5.13, -16.74], [4.204, 11.44, -16.748], [0.044, 11.443, -16.745], [6.278, 0.455, -15.537], [2.119, 0.414, -15.524], [0.021, 6.65, -15.514], [4.224, 6.647, -15.508], [2.125, 3.01, -15.252], [0.027, 9.247, -15.17], [4.221, 9.241, -15.166], [6.28, 2.915, -14.865], [0.096, 4.445, -13.86], [4.142, 4.447, -13.853], [2.131, 10.628, -13.847], [6.278, 10.665, -13.78], [2.119, 7.449, -13.777], [4.105, 1.146, -13.719], [0.144, 1.12, -13.672], [6.277, 7.359, -13.631], [0.016, 9.072, -12.712], [4.25, 9.11, -12.691], [2.125, 2.873, -12.392], [2.106, 5.346, -12.257], [6.271, 4.938, -12.194], [6.334, 0.379, -12.082], [2.078, 12.352, -11.792], [6.351, 2.658, -10.605], [4.373, 12.151, -10.503], [1.996, 9.772, -10.286], [6.264, 6.731, -10.2], [6.36, 9.617, -10.311], [2.087, 6.866, -10.061], [1.962, 1.971, -9.949], [4.317, 1.977, -8.772], [4.174, 10.344, -8.609], [-0.009, 10.376, -8.647], [8.113, 2.15, -8.608], [4.2, 6.227, -8.623], [8.303, 6.277, -8.586], [-0.066, -0.019, -7.328], [8.322, 4.216, -7.249], [8.322, 8.34, -7.233], [4.167, -0.043, -7.209], [4.184, 4.14, -7.302], [4.187, 8.244, -7.201], [6.237, -0.005, -5.896], [6.236, 4.149, -5.918], [6.255, 8.32, -5.882], [2.034, 0.017, -5.96], [2.108, 4.138, -5.94], [2.093, 8.319, -5.898], [6.233, 10.389, -4.298], [6.233, 2.078, -4.298], [6.233, 6.233, -4.298], [2.078, 10.389, -4.298], [2.078, 2.078, -4.298], [2.078, 6.233, -4.298], [0.0, 10.389, -2.695], [0.0, 2.078, -2.695], [0.0, 6.233, -2.695], [4.156, 10.389, -2.695], [4.156, 2.078, -2.695], [4.156, 6.233, -2.695], [0.0, 0.0, -1.348], [8.311, 4.156, -1.348], [8.311, 8.311, -1.348], [4.156, 0.0, -1.348], [4.156, 4.156, -1.348], [4.156, 8.311, -1.348], [6.233, 0.0, 0.0], [6.233, 4.156, 0.0], [6.233, 8.311, 0.0], [2.078, 0.0, 0.0], [2.078, 4.156, 0.0], [2.078, 8.311, 0.0], [6.233, 10.389, 1.603], [6.233, 2.078, 1.603], [6.233, 6.233, 1.603], [2.078, 10.389, 1.603], [2.078, 2.078, 1.603], [2.078, 6.233, 1.603], [0.0, 10.389, 3.206], [0.0, 2.078, 3.206], [0.0, 6.233, 3.206], [4.156, 10.389, 3.206], [4.156, 2.078, 3.206], [4.156, 6.233, 3.206], [0.0, 0.0, 4.554], [8.311, 4.156, 4.554], [8.311, 8.311, 4.554], [4.156, 0.0, 4.554], [4.156, 4.156, 4.554], [4.156, 8.311, 4.554], [6.233, -0.009, 5.936], [6.233, 4.151, 5.896], [6.233, 8.308, 5.938], [2.078, -0.009, 5.936], [2.077, 4.151, 5.896], [2.077, 8.308, 5.938], [6.227, 2.085, 7.491], [2.071, 2.085, 7.491], [6.229, 6.215, 7.493], [2.074, 6.215, 7.493], [2.072, 10.384, 7.536], [6.228, 10.384, 7.536], [4.15, 2.099, 9.058], [8.306, 2.099, 9.057], [-0.003, 6.177, 9.062], [4.153, 6.177, 9.062], [8.307, 10.374, 9.357], [4.152, 10.374, 9.357], [0.002, 4.133, 10.465], [4.158, 4.133, 10.465], [4.147, 0.191, 10.576], [4.148, 8.091, 10.567], [8.304, 8.091, 10.568], [8.303, 0.191, 10.576], [2.068, 10.4, 11.616], [6.227, 10.4, 11.615], [6.236, 4.12, 11.723], [2.08, 4.12, 11.723], [2.069, 0.532, 11.969], [6.224, 0.533, 11.969], [2.07, 7.802, 11.977], [6.225, 7.802, 11.977], [8.299, 12.049, 13.714], [4.144, 12.05, 13.715], [2.064, 5.788, 13.743], [6.22, 5.788, 13.743], [8.303, 8.773, 13.74], [4.147, 8.774, 13.74], [6.224, 2.53, 13.834], [2.069, 2.53, 13.834], [6.224, 10.26, 14.785], [2.068, 10.26, 14.785], [8.3, 3.973, 14.962], [4.144, 3.974, 14.962], [8.298, 6.569, 15.406], [4.142, 6.569, 15.405], [6.222, 0.272, 15.519], [2.066, 0.272, 15.519], [6.221, 8.045, 16.638], [2.066, 8.045, 16.638], [8.3, 1.783, 16.66], [4.144, 1.782, 16.658], [8.3, 10.914, 16.767], [4.144, 10.914, 16.767], [2.065, 4.708, 16.798], [6.222, 4.708, 16.798], [6.222, 12.394, 18.024], [2.065, 12.394, 18.024], [8.299, 6.186, 18.019], [4.143, 6.189, 18.016], [6.221, 2.504, 18.439], [2.069, 2.504, 18.44], [8.3, 8.737, 18.423], [4.144, 8.74, 18.424], [6.225, 10.202, 19.663], [2.063, 10.202, 19.664], [8.3, 3.977, 19.678], [4.144, 3.98, 19.674], [6.22, 6.915, 19.774], [2.066, 6.915, 19.773], [8.299, 0.685, 19.784], [4.144, 0.682, 19.783], [6.216, 2.143, 21.005], [2.071, 2.144, 21.007], [8.298, 8.394, 21.005], [4.144, 8.385, 21.006], [6.216, 4.704, 21.434], [2.074, 4.705, 21.434], [8.298, 10.95, 21.441], [4.146, 10.94, 21.431]]}, "structure_relaxed_in_r2scan": {"lattice_angstrom": [[8.311, 0.0, 0.0], [0.0, 12.467, 0.0], [-2.123, -2.285, 39.482]], "species": ["Sc", "Sc", "Sc", "Sc", "Sc", "Sc", "Sc", "Sc", "Ge", "Ge", "Ge", "Ge", "Ge", "Ge", "Ge", "Ge", "Sc", "Sc", "Sc", "Sc", "Sc", "Sc", "Sc", "Sc", "As", "As", "As", "As", "As", "As", "As", "In", "Sc", "In", "In", "In", "In", "In", "As", "As", "As", "As", "As", "As", "Al", "Al", "Al", "Al", "Al", "Al", "As", "As", "As", "As", "As", "As", "In", "In", "In", "In", "In", "In", "As", "As", "As", "As", "As", "As", "Al", "Al", "Al", "Al", "Al", "Al", "As", "As", "As", "As", "As", "As", "In", "In", "In", "In", "In", "In", "As", "As", "As", "As", "As", "As", "Al", "Al", "Al", "Al", "Al", "Al", "As", "As", "As", "As", "As", "As", "In", "In", "In", "In", "In", "In", "As", "As", "As", "As", "As", "As", "Al", "Al", "Al", "Al", "Al", "Al", "Sc", "Sc", "As", "As", "As", "As", "As", "As", "Sc", "Sc", "Sc", "Sc", "Sc", "Sc", "Sc", "Sc", "Ge", "Ge", "Ge", "Ge", "Ge", "Ge", "Ge", "Ge", "Sc", "Sc", "Sc", "Sc", "Sc", "Sc", "Sc", "Sc", "Ge", "Ge", "Ge", "Ge", "Ge", "Ge", "Ge", "Ge", "Sc", "Sc", "Sc", "Sc", "Sc", "Sc", "Sc", "Sc", "Ge", "Ge", "Ge", "Ge", "Ge", "Ge", "Ge", "Ge"], "cartesian_positions_angstrom": [[6.272, 8.462, -16.823], [2.119, 8.471, -16.842], [4.25, 2.265, -16.835], [-0.02, 2.264, -16.832], [2.119, 5.21, -16.74], [6.273, 5.132, -16.72], [4.202, 11.456, -16.728], [0.021, 11.454, -16.734], [6.273, 0.456, -15.509], [2.099, 0.43, -15.522], [0.001, 6.634, -15.443], [4.234, 6.648, -15.428], [2.114, 3.007, -15.249], [0.024, 9.272, -15.151], [4.22, 9.284, -15.141], [6.278, 2.916, -14.854], [0.102, 4.448, -13.784], [4.14, 4.437, -13.776], [2.124, 10.633, -13.821], [6.298, 10.681, -13.708], [2.106, 7.489, -13.71], [4.073, 1.109, -13.707], [0.123, 1.102, -13.646], [6.293, 7.384, -13.522], [0.037, 9.089, -12.669], [4.222, 9.107, -12.637], [2.117, 2.792, -12.442], [2.119, 5.348, -12.238], [6.276, 4.846, -12.091], [6.256, 0.434, -12.098], [2.001, 12.42, -11.86], [6.246, 2.587, -10.525], [4.302, 11.5, -11.041], [1.976, 9.681, -10.259], [6.278, 6.698, -10.173], [6.446, 9.539, -10.395], [2.085, 6.815, -10.035], [2.042, 1.981, -9.947], [4.301, 2.103, -8.675], [4.216, 10.363, -8.645], [-0.014, 10.348, -8.635], [8.137, 2.131, -8.64], [4.204, 6.236, -8.589], [8.307, 6.233, -8.545], [-0.049, -0.022, -7.331], [8.316, 4.174, -7.236], [8.321, 8.318, -7.223], [4.188, -0.013, -7.289], [4.16, 4.173, -7.26], [4.182, 8.29, -7.235], [6.235, -0.005, -5.902], [6.231, 4.152, -5.89], [6.243, 8.32, -5.872], [2.063, 0.018, -5.96], [2.088, 4.145, -5.897], [2.099, 8.319, -5.883], [6.233, 10.389, -4.298], [6.233, 2.078, -4.298], [6.233, 6.233, -4.298], [2.078, 10.389, -4.298], [2.078, 2.078, -4.298], [2.078, 6.233, -4.298], [0.0, 10.389, -2.695], [0.0, 2.078, -2.695], [0.0, 6.233, -2.695], [4.156, 10.389, -2.695], [4.156, 2.078, -2.695], [4.156, 6.233, -2.695], [0.0, 0.0, -1.348], [8.311, 4.156, -1.348], [8.311, 8.311, -1.348], [4.156, 0.0, -1.348], [4.156, 4.156, -1.348], [4.156, 8.311, -1.348], [6.233, 0.0, 0.0], [6.233, 4.156, 0.0], [6.233, 8.311, 0.0], [2.078, 0.0, 0.0], [2.078, 4.156, 0.0], [2.078, 8.311, 0.0], [6.233, 10.389, 1.603], [6.233, 2.078, 1.603], [6.233, 6.233, 1.603], [2.078, 10.389, 1.603], [2.078, 2.078, 1.603], [2.078, 6.233, 1.603], [0.0, 10.389, 3.206], [0.0, 2.078, 3.206], [0.0, 6.233, 3.206], [4.156, 10.389, 3.206], [4.156, 2.078, 3.206], [4.156, 6.233, 3.206], [0.0, 0.0, 4.554], [8.311, 4.156, 4.554], [8.311, 8.311, 4.554], [4.156, 0.0, 4.554], [4.156, 4.156, 4.554], [4.156, 8.311, 4.554], [6.233, -0.006, 5.92], [6.233, 4.151, 5.905], [6.233, 8.3, 5.919], [2.078, -0.006, 5.919], [2.077, 4.151, 5.905], [2.078, 8.3, 5.919], [6.23, 2.072, 7.509], [2.075, 2.072, 7.509], [6.231, 6.224, 7.514], [2.075, 6.224, 7.515], [2.075, 10.378, 7.516], [6.233, 10.378, 7.516], [4.152, 2.057, 9.068], [8.308, 2.059, 9.067], [-0.003, 6.22, 9.08], [4.153, 6.217, 9.08], [8.31, 10.376, 9.31], [4.155, 10.373, 9.306], [-0.002, 4.132, 10.447], [4.153, 4.13, 10.448], [4.152, 0.136, 10.606], [4.152, 8.152, 10.597], [8.307, 8.152, 10.602], [8.307, 0.139, 10.608], [2.073, 10.42, 11.634], [6.228, 10.42, 11.637], [6.232, 4.123, 11.685], [2.074, 4.124, 11.686], [2.074, 0.573, 11.991], [6.228, 0.572, 11.991], [2.075, 7.793, 12.002], [6.227, 7.793, 12.004], [8.306, 12.065, 13.689], [4.15, 12.067, 13.688], [2.073, 5.752, 13.731], [6.227, 5.751, 13.73], [8.306, 8.753, 13.739], [4.149, 8.754, 13.737], [6.231, 2.553, 13.836], [2.07, 2.553, 13.837], [6.228, 10.275, 14.767], [2.072, 10.274, 14.769], [8.305, 4.012, 14.924], [4.15, 4.01, 14.919], [8.305, 6.6, 15.41], [4.15, 6.589, 15.408], [6.227, 0.276, 15.504], [2.072, 0.278, 15.507], [6.225, 8.075, 16.66], [2.073, 8.075, 16.659], [8.306, 1.783, 16.644], [4.149, 1.782, 16.644], [8.305, 10.926, 16.776], [4.15, 10.929, 16.779], [2.072, 4.708, 16.794], [6.225, 4.71, 16.793], [6.231, 12.397, 18.02], [2.067, 12.396, 18.021], [8.304, 6.194, 18.028], [4.148, 6.194, 18.03], [6.224, 2.498, 18.415], [2.073, 2.499, 18.417], [8.305, 8.742, 18.437], [4.149, 8.75, 18.426], [6.223, 10.2, 19.661], [2.073, 10.201, 19.664], [8.305, 3.99, 19.667], [4.148, 3.987, 19.651], [6.221, 6.928, 19.791], [2.074, 6.929, 19.791], [8.304, 0.7, 19.752], [4.15, 0.698, 19.75], [6.222, 2.162, 20.987], [2.076, 2.161, 20.991], [8.304, 8.414, 21.008], [4.145, 8.402, 21.01], [6.218, 4.718, 21.427], [2.081, 4.716, 21.432], [8.301, 10.951, 21.416], [4.151, 10.957, 21.42]]}}, {"contact_face": "(110)", "contact_strains_percent": [2.7, -1.3], "area_angstrom2": 103.6, "formula": "Al23As55Ge30In24Sc42", "electron_barrier_eV": 0.23, "hole_barrier_eV": 1.13, "interface_energy_J_per_m2": 0.15, "k_mesh": [4, 2, 1], "largest_force_eV_per_angstrom": 0.09, "relaxation_settled": true, "thickest_mixed_layer_angstrom": 1.9, "contact_atoms": 72, "contact_atoms_over_3.6_angstrom_from_the_semiconductors": 46, "structure_from_the_learned_potential": {"lattice_angstrom": [[4.156, 8.311, 0.0], [-8.311, 8.311, 0.0], [-1.633, 4.893, 38.463]], "species": ["Ge", "Ge", "Ge", "Ge", "Ge", "Ge", "Ge", "Ge", "Ge", "Ge", "Sc", "Sc", "Sc", "Sc", "Sc", "Sc", "Sc", "Sc", "Sc", "As", "As", "As", "As", "As", "As", "Sc", "Sc", "In", "Sc", "In", "In", "In", "In", "In", "As", "As", "As", "As", "As", "As", "Al", "Al", "Al", "Al", "Al", "Al", "As", "As", "As", "As", "As", "As", "In", "In", "In", "In", "In", "In", "As", "As", "As", "As", "As", "As", "Al", "Al", "Al", "Al", "Al", "Al", "As", "As", "As", "As", "As", "As", "In", "In", "In", "In", "In", "In", "As", "As", "As", "As", "As", "As", "Al", "Al", "Al", "Al", "Al", "Al", "As", "As", "As", "As", "As", "As", "In", "In", "In", "In", "In", "In", "As", "As", "As", "As", "As", "As", "Al", "Al", "Al", "Al", "Al", "As", "As", "Sc", "As", "As", "As", "As", "As", "Sc", "Sc", "Sc", "Sc", "Sc", "Sc", "Sc", "Sc", "Sc", "Ge", "Ge", "Ge", "Ge", "Ge", "Ge", "Ge", "Ge", "Ge", "Ge", "Sc", "Sc", "Sc", "Sc", "Sc", "Sc", "Sc", "Sc", "Sc", "Sc", "Ge", "Ge", "Ge", "Ge", "Ge", "Ge", "Ge", "Ge", "Ge", "Ge", "Sc", "Sc", "Sc", "Sc", "Sc", "Sc", "Sc", "Sc", "Sc", "Sc"], "cartesian_positions_angstrom": [[-1.698, 2.435, -15.939], [-6.675, 12.39, -15.914], [-0.93, 9.009, -15.863], [-3.323, 13.993, -15.797], [-4.205, 7.319, -15.735], [-3.434, 9.743, -15.198], [2.556, 6.382, -15.144], [-6.687, 8.069, -15.151], [-0.753, 4.699, -15.225], [0.11, 11.329, -14.954], [1.42, 8.763, -14.374], [0.483, 2.189, -14.28], [-4.466, 12.101, -14.172], [-5.298, 5.424, -14.063], [-1.963, 7.048, -14.02], [0.906, 5.484, -13.112], [-1.695, 10.081, -13.229], [-5.08, 8.782, -13.1], [-4.039, 15.335, -13.062], [-6.213, 11.341, -12.273], [0.014, 8.028, -12.342], [-1.012, 1.137, -12.373], [-2.556, 12.489, -12.156], [-1.885, 4.786, -12.274], [-3.069, 8.206, -11.638], [0.827, 10.85, -11.861], [-0.219, 3.264, -10.938], [-5.877, 6.676, -10.86], [-4.603, 12.573, -10.525], [1.88, 6.601, -10.39], [-2.004, 10.32, -10.3], [-2.146, 6.243, -10.089], [-6.085, 9.507, -10.139], [2.284, 9.225, -9.716], [-4.014, 14.496, -8.788], [0.21, 2.073, -8.519], [0.096, 10.46, -8.726], [-4.086, 10.522, -8.634], [-4.338, 6.241, -8.681], [-0.024, 6.225, -8.558], [-0.03, 12.511, -7.302], [-4.16, 8.316, -7.302], [-4.102, 12.574, -7.224], [0.031, -0.122, -7.272], [0.006, 4.206, -7.169], [-0.03, 8.351, -7.276], [-2.048, 12.459, -5.894], [-6.214, 8.308, -5.917], [-6.196, 12.475, -5.9], [2.082, 8.306, -5.946], [-2.114, 4.154, -5.924], [-2.098, 8.323, -5.932], [-2.078, 10.389, -4.298], [-6.233, 6.233, -4.298], [-6.233, 10.389, -4.298], [2.078, 6.233, -4.298], [2.078, 10.389, -4.298], [-2.078, 6.233, -4.298], [0.0, 10.389, -2.695], [-4.156, 6.233, -2.695], [-4.156, 10.389, -2.695], [-4.156, 14.545, -2.695], [0.0, 2.078, -2.695], [0.0, 6.233, -2.695], [0.0, 12.467, -1.348], [-4.156, 8.311, -1.348], [-4.156, 12.467, -1.348], [0.0, 0.0, -1.348], [0.0, 4.156, -1.348], [0.0, 8.311, -1.348], [-2.078, 12.467, 0.0], [-6.233, 8.311, 0.0], [-6.233, 12.467, 0.0], [2.078, 8.311, 0.0], [-2.078, 4.156, 0.0], [-2.078, 8.311, 0.0], [-2.078, 10.389, 1.603], [-6.233, 6.233, 1.603], [-6.233, 10.389, 1.603], [2.078, 6.233, 1.603], [2.078, 10.389, 1.603], [-2.078, 6.233, 1.603], [0.0, 10.389, 3.206], [-4.156, 6.233, 3.206], [-4.156, 10.389, 3.206], [-4.156, 14.545, 3.206], [0.0, 2.078, 3.206], [0.0, 6.233, 3.206], [0.0, 12.467, 4.554], [-4.156, 8.311, 4.554], [-4.156, 12.467, 4.554], [0.0, 0.0, 4.554], [0.0, 4.156, 4.554], [0.0, 8.311, 4.554], [-2.082, 12.454, 5.931], [-6.247, 8.286, 5.908], [-6.244, 12.436, 5.957], [2.081, 8.322, 5.912], [-2.065, 4.149, 5.911], [-2.07, 8.316, 5.876], [-1.975, 6.254, 7.455], [-2.133, 10.352, 7.5], [2.082, 6.251, 7.502], [2.038, 10.391, 7.517], [-6.24, 6.228, 7.523], [-6.256, 10.313, 7.549], [-4.058, 6.288, 9.007], [-4.176, 14.511, 9.112], [-0.051, 10.425, 9.108], [-0.049, 2.242, 9.161], [-4.184, 10.16, 9.174], [0.032, 6.449, 9.164], [-4.209, 12.336, 10.241], [-4.132, 4.243, 10.281], [0.066, 4.341, 10.387], [-3.933, 8.133, 10.624], [0.042, 8.492, 10.605], [-0.308, 1.14, 11.401], [-2.18, 12.738, 11.642], [-4.272, 15.105, 11.693], [-2.047, 4.213, 11.72], [-6.164, 12.439, 11.839], [-1.966, 8.536, 12.139], [-5.468, 7.386, 12.374], [1.788, 8.321, 12.357], [-6.54, 9.667, 13.102], [-0.758, 6.177, 13.112], [-3.095, 10.962, 13.26], [-4.106, 4.661, 13.264], [-1.279, 2.422, 13.784], [-0.156, 9.291, 14.171], [-3.57, 7.722, 14.279], [-2.602, 14.285, 14.288], [-5.994, 12.768, 14.406], [-8.126, 8.314, 14.978], [1.04, 6.771, 15.159], [-1.322, 11.604, 15.192], [-2.214, 5.094, 15.17], [-4.786, 10.063, 15.211], [1.022, 2.42, 15.749], [2.034, 9.059, 15.845], [-3.778, 12.386, 15.882], [-1.328, 7.435, 15.895], [-4.659, 5.804, 15.936], [-5.001, 14.766, 16.853], [0.873, 11.418, 16.808], [-5.899, 8.121, 16.87], [-0.034, 4.78, 16.839], [-2.509, 9.759, 16.863], [0.5, 7.975, 17.9], [-2.01, 12.938, 17.914], [-0.362, 1.296, 17.9], [-2.854, 6.309, 17.909], [-5.405, 11.291, 17.87], [-0.68, 10.335, 18.879], [-3.219, 15.288, 18.912], [-1.518, 3.66, 18.887], [-4.058, 8.662, 18.893], [1.775, 5.327, 18.897], [-3.169, 11.021, 19.569], [2.69, 7.697, 19.598], [-3.958, 4.378, 19.563], [-6.473, 9.353, 19.599], [-0.642, 6.043, 19.544], [-4.365, 13.351, 20.59], [1.553, 10.064, 20.577], [-5.168, 6.717, 20.589], [0.676, 3.398, 20.611], [-1.806, 8.415, 20.511], [1.115, 6.578, 21.601], [-1.327, 11.582, 21.59], [-7.961, 8.229, 21.672], [-2.152, 4.922, 21.588], [-4.675, 9.897, 21.641]]}, "structure_relaxed_in_r2scan": {"lattice_angstrom": [[4.156, 8.311, 0.0], [-8.311, 8.311, 0.0], [-1.579, 4.832, 38.48]], "species": ["Ge", "Ge", "Ge", "Ge", "Ge", "Ge", "Ge", "Ge", "Ge", "Ge", "Sc", "Sc", "Sc", "Sc", "Sc", "Sc", "Sc", "Sc", "Sc", "As", "As", "As", "As", "As", "As", "Sc", "Sc", "In", "Sc", "In", "In", "In", "In", "In", "As", "As", "As", "As", "As", "As", "Al", "Al", "Al", "Al", "Al", "Al", "As", "As", "As", "As", "As", "As", "In", "In", "In", "In", "In", "In", "As", "As", "As", "As", "As", "As", "Al", "Al", "Al", "Al", "Al", "Al", "As", "As", "As", "As", "As", "As", "In", "In", "In", "In", "In", "In", "As", "As", "As", "As", "As", "As", "Al", "Al", "Al", "Al", "Al", "Al", "As", "As", "As", "As", "As", "As", "In", "In", "In", "In", "In", "In", "As", "As", "As", "As", "As", "As", "Al", "Al", "Al", "Al", "Al", "As", "As", "Sc", "As", "As", "As", "As", "As", "Sc", "Sc", "Sc", "Sc", "Sc", "Sc", "Sc", "Sc", "Sc", "Ge", "Ge", "Ge", "Ge", "Ge", "Ge", "Ge", "Ge", "Ge", "Ge", "Sc", "Sc", "Sc", "Sc", "Sc", "Sc", "Sc", "Sc", "Sc", "Sc", "Ge", "Ge", "Ge", "Ge", "Ge", "Ge", "Ge", "Ge", "Ge", "Ge", "Sc", "Sc", "Sc", "Sc", "Sc", "Sc", "Sc", "Sc", "Sc", "Sc"], "cartesian_positions_angstrom": [[-1.759, 2.473, -15.946], [-6.741, 12.413, -15.94], [-0.991, 9.043, -15.86], [-3.383, 14.031, -15.862], [-4.245, 7.367, -15.758], [-3.464, 9.773, -15.222], [2.497, 6.392, -15.154], [-6.728, 8.096, -15.168], [-0.824, 4.739, -15.218], [0.076, 11.388, -14.958], [1.367, 8.782, -14.379], [0.437, 2.219, -14.3], [-4.512, 12.128, -14.24], [-5.377, 5.46, -14.128], [-2.01, 7.066, -14.028], [0.826, 5.528, -13.112], [-1.758, 10.166, -13.24], [-5.09, 8.787, -13.136], [-4.057, 15.296, -13.083], [-6.21, 11.367, -12.305], [-0.029, 8.085, -12.316], [-1.042, 1.077, -12.396], [-2.692, 12.631, -12.245], [-1.837, 4.806, -12.219], [-3.086, 8.252, -11.621], [0.825, 10.834, -11.871], [-0.196, 3.18, -10.977], [-5.735, 6.704, -10.978], [-4.593, 12.558, -10.506], [1.882, 6.544, -10.347], [-1.902, 10.373, -10.339], [-2.142, 6.266, -10.053], [-6.057, 9.501, -10.178], [2.276, 9.175, -9.687], [-4.01, 14.462, -8.754], [0.222, 2.074, -8.521], [0.125, 10.412, -8.634], [-4.032, 10.488, -8.655], [-4.356, 6.227, -8.674], [-0.035, 6.227, -8.514], [-0.02, 12.493, -7.29], [-4.142, 8.3, -7.308], [-4.114, 12.539, -7.226], [0.044, -0.132, -7.286], [-0.001, 4.184, -7.174], [0.003, 8.327, -7.234], [-2.053, 12.453, -5.884], [-6.204, 8.309, -5.917], [-6.205, 12.471, -5.89], [2.115, 8.302, -5.918], [-2.11, 4.157, -5.903], [-2.09, 8.32, -5.914], [-2.078, 10.389, -4.298], [-6.233, 6.233, -4.298], [-6.233, 10.389, -4.298], [2.078, 6.233, -4.298], [2.078, 10.389, -4.298], [-2.078, 6.233, -4.298], [0.0, 10.389, -2.695], [-4.156, 6.233, -2.695], [-4.156, 10.389, -2.695], [-4.156, 14.545, -2.695], [0.0, 2.078, -2.695], [0.0, 6.233, -2.695], [0.0, 12.467, -1.348], [-4.156, 8.311, -1.348], [-4.156, 12.467, -1.348], [0.0, 0.0, -1.348], [0.0, 4.156, -1.348], [0.0, 8.311, -1.348], [-2.078, 12.467, 0.0], [-6.233, 8.311, 0.0], [-6.233, 12.467, 0.0], [2.078, 8.311, 0.0], [-2.078, 4.156, 0.0], [-2.078, 8.311, 0.0], [-2.078, 10.389, 1.603], [-6.233, 6.233, 1.603], [-6.233, 10.389, 1.603], [2.078, 6.233, 1.603], [2.078, 10.389, 1.603], [-2.078, 6.233, 1.603], [0.0, 10.389, 3.206], [-4.156, 6.233, 3.206], [-4.156, 10.389, 3.206], [-4.156, 14.545, 3.206], [0.0, 2.078, 3.206], [0.0, 6.233, 3.206], [0.0, 12.467, 4.554], [-4.156, 8.311, 4.554], [-4.156, 12.467, 4.554], [0.0, 0.0, 4.554], [0.0, 4.156, 4.554], [0.0, 8.311, 4.554], [-2.087, 12.465, 5.919], [-6.244, 8.292, 5.899], [-6.241, 12.464, 5.934], [2.084, 8.322, 5.906], [-2.063, 4.135, 5.896], [-2.071, 8.322, 5.865], [-1.983, 6.244, 7.434], [-2.115, 10.362, 7.497], [2.074, 6.26, 7.526], [2.08, 10.386, 7.534], [-6.272, 6.237, 7.529], [-6.198, 10.344, 7.52], [-4.074, 6.289, 8.963], [-4.187, 14.54, 9.127], [-0.03, 10.443, 9.081], [0.028, 2.301, 9.122], [-4.163, 10.188, 9.166], [-0.003, 6.474, 9.139], [-4.197, 12.372, 10.255], [-4.104, 4.254, 10.267], [0.074, 4.37, 10.387], [-3.98, 8.125, 10.587], [-0.028, 8.521, 10.591], [-0.17, 1.247, 11.322], [-2.15, 12.743, 11.624], [-4.409, 15.288, 11.738], [-2.026, 4.242, 11.708], [-6.141, 12.471, 11.812], [-2.05, 8.57, 12.092], [-5.481, 7.375, 12.34], [1.507, 8.182, 12.405], [-6.503, 9.655, 13.097], [-0.711, 6.271, 13.128], [-3.082, 10.967, 13.256], [-4.106, 4.659, 13.251], [-1.322, 2.296, 13.648], [-0.192, 9.244, 14.185], [-3.59, 7.727, 14.262], [-2.614, 14.27, 14.253], [-5.988, 12.743, 14.399], [-8.163, 8.266, 14.916], [1.072, 6.743, 15.238], [-1.329, 11.602, 15.187], [-2.205, 5.092, 15.151], [-4.797, 10.054, 15.206], [0.985, 2.414, 15.72], [2.041, 9.061, 15.823], [-3.77, 12.372, 15.871], [-1.332, 7.43, 15.892], [-4.651, 5.777, 15.909], [-4.99, 14.729, 16.864], [0.874, 11.412, 16.804], [-5.922, 8.107, 16.832], [-0.034, 4.769, 16.838], [-2.514, 9.757, 16.864], [0.503, 7.963, 17.901], [-2.006, 12.92, 17.91], [-0.371, 1.293, 17.907], [-2.86, 6.297, 17.909], [-5.408, 11.274, 17.855], [-0.683, 10.32, 18.875], [-3.208, 15.274, 18.9], [-1.523, 3.644, 18.89], [-4.07, 8.641, 18.868], [1.771, 5.304, 18.903], [-3.159, 10.998, 19.555], [2.699, 7.671, 19.585], [-3.959, 4.356, 19.566], [-6.47, 9.336, 19.591], [-0.648, 6.02, 19.545], [-4.352, 13.334, 20.567], [1.54, 10.036, 20.561], [-5.156, 6.687, 20.58], [0.689, 3.377, 20.592], [-1.823, 8.391, 20.509], [1.118, 6.562, 21.596], [-1.342, 11.559, 21.603], [-7.951, 8.192, 21.662], [-2.165, 4.917, 21.596], [-4.654, 9.884, 21.628]]}}], "notes_on_the_results": {"notes": ["in cells 1 and 2 the two interfaces together are rich in the semiconductor's anions, as the search could choose among a face's endings and add atoms; a real contact with fewer to draw on could have another barrier", "at electron barriers under 0.08 eV the Fermi level is inside r²SCAN's own conduction band, whose electrons may hold the barrier up", "in all of its cells the two crystals have mixed, so the interface isn't abrupt: the barrier there is that of the mixed layer found, and not of the contact's own crystal and face, and the interface energy includes the heat of that reaction, as far as this thin cell and short search let it go", "the search could add or remove atoms at the chemical potentials given, as if from a reservoir, and the interface energy includes what that gained; had the two crystals been their only source, with pure elements left over or the alloy's proportions shifted, the same cells would give 1.08 J/m², or less if those elements reacted in turn", "along (001) this ordered alloy is a stack of pure planes, and the search tried only three of each face's four endings, so which parent compound's layer meets the contact, and a surplus of up to a plane, may come from that limit or from only a slight preference"]}, "run_times": ["structure search with the learned potential PET-MAD, 5 runs (125 to 187 atoms): 603 to 794 s each on 16 vCPUs (AMD EPYC).", "r²SCAN relaxation in our DFT code (178 atoms): 228 s on 60 vCPUs (Intel Xeon).", "r²SCAN single point in our DFT code (178 atoms): 573 s on 60 vCPUs (Intel Xeon).", "r²SCAN relaxation in our DFT code (174 atoms): 450 s on 16 vCPUs (AMD EPYC).", "r²SCAN single point in our DFT code (174 atoms): 88 s on 60 vCPUs (AMD EPYC)."]}